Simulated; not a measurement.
{"formula": "Tl3Pu2VS6", "space_group": "C2/m", "property": "magnetic ground state among collinear orders", "method": {"name": "r²SCAN", "program": "dft", "known_error": "On compounds of Ce, Yb and the actinides in our tests, it told rightly whether a magnet has a net moment or is an antiferromagnet in 29 of 41, and gave moments to 30 of 43 that have no magnetic order."}, "notes": ["The moments are spins alone, and a site's is that within a sphere whose radius is about 0.4 of its atom's shortest bond.", "A label such as S1 counts that element's sites, in the structure's order.", "The values with spin–orbit coupling rest on a further run, with no atom moved and the spins started along c. All the others leave it out. A small change in an actinide's spin doesn't show that the coupling matters little.", "The polarisation is averaged over about 0.1 eV.", "A partly filled 5f shell has several states in r²SCAN, and a calculation can end in one that is up to 0.1 eV per atom above the lowest, with another gap and another ranking of the magnetic orders.", "The moments on plutonium are the spins alone, without the orbital moment, which opposes the spin and is usually as large or larger. The real moments on plutonium, and their order, may be quite different, or they may vanish. With five 5f electrons plutonium's real moment is about 1 μB at most, and with six it is zero, so a larger spin here doesn't mean a larger real moment.", "r²SCAN can give a metal moments that are too large, or that the real one lacks, and can choose the wrong order."], "caution": "Some of these results are doubtful; see the notes after them.", "structure": {"cell": {"a": 6.843, "b": 11.877, "c": 7.784, "beta": 107.45}, "sites": [["Tl", "2a", 0, 0, 0], ["Tl", "4g", 0, 0.3283, 0], ["Pu", "4h", 0, 0.1656, 0.5], ["V", "2d", 0, 0.5, 0.5], ["S", "4i", 0.2555, 0, 0.7023], ["S", "8j", 0.2167, 0.3479, 0.6883]], "relaxed_in": "r²SCAN", "starting_structure": "a calculated one from the Alexandria database"}, "values": {"magnetic_order": "ferromagnetic", "kind_of_order_is_decided_in_this_method": false, "net_moment_μB_per_formula_unit": 12.0, "magnetisation_T": 0.46, "site_moments_μB": {"Pu": 4.67, "V": 2.02, "S1": -0.07, "S2": -0.08}, "spin_polarisation_at_fermi_level_percent": 100, "whole_band_gap_of_the_insulating_spin_eV": 1.77, "with_spin_orbit": {"sizes_of_spin_moments_μB": {"Pu": 4.45, "V": 2.08}, "net_spin_moment_μB_per_formula_unit": 11.69}, "without_it_on_the_same_k_points": {"sizes_of_spin_moments_μB": {"Pu": 4.66, "V": 2.02}, "net_spin_moment_μB_per_formula_unit": 12.0}, "list_of_orders": [{"order": "parallel spins", "energy_meV_per_magnetic_atom": 0}, {"order": "spins opposed in none of the Pu–Pu pairs at 3.93 Å, none of the Pu–V pairs at 3.95 Å, none of the Pu–Pu pairs at 3.97 Å and all of the Pu–V pairs at 7.76 Å", "energy_meV_per_magnetic_atom": 1.1}, {"order": "spins opposed in none of the Pu–Pu pairs at 3.93 Å, half of the Pu–V pairs at 3.95 Å, half of the Pu–Pu pairs at 3.97 Å and all of the Pu–V pairs at 7.76 Å", "energy_meV_per_magnetic_atom": 20}, {"order": "spins opposed in all of the Pu–Pu pairs at 3.93 Å, half of the Pu–V pairs at 3.95 Å, half of the Pu–Pu pairs at 3.97 Å and half of the Pu–V pairs at 7.76 Å", "energy_meV_per_magnetic_atom": 23}, {"order": "Pu opposed to V (spins opposed in none of the Pu–Pu pairs at 3.93 Å, all of the Pu–V pairs at 3.95 Å, none of the Pu–Pu pairs at 3.97 Å and all of the Pu–V pairs at 7.76 Å)", "energy_meV_per_magnetic_atom": 45}]}, "ground_state": {"method": "r²SCAN", "program": "dft", "energy_above_hull_meV_per_atom": 43}, "notes_on_the_results": {"notes": ["By their coarse meshes of k-points, the list's energies can be several meV off.", "The magnetic order is undecided, since the lowest states are too close to rank with confidence. One of them has opposed spins and no net moment, and the values are for another.", "This is the lowest state found from 12 collinear starts. The list's distances and energies, per Pu or V atom, are from rougher runs with fewer k-points, on the structure relaxed from parallel spins. With the two compared states relaxed and with the full k-points, the best other state lies 0.8 meV per Pu or V atom higher. The list leaves out further states, from +33 up.", "It is a half-metal, with its gap in the minority spin. r²SCAN puts the filled 5f levels of plutonium too high and the empty ones too low, which can close a gap, and then makes its magnetic order and spin polarisation unreliable.", "The ground state's bands, in r²SCAN, touch or overlap only slightly, and that functional can close a real gap.", "Spin–orbit coupling takes the ground state's density of states at the Fermi level from 0.12 to 0.44 per eV per atom."]}}